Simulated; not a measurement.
{"formula": "Ag3NSeO3", "space_group": "R3c", "property": "point defect", "of": {"defect": "Sr on Ag's site"}, "method": {"name": "r²SCAN supercell at one k-point, searched from several starting structures in PBEsol, corrected for its size, and set against HSE06's band edges", "program": "VASP 6.6.1, with our DFT code for the band edges and the permittivity, and pydefect 0.10.1 for the correction", "known_error": "Twenty donors' levels were 0.15 eV from measured ones on average, but the seven deeper than 0.1 eV were 0.4 off and the worst 1.4; formation energies were 0.5 eV off for Schottky and Frenkel pairs, nearly all in halides, and a like calculation of neutral oxygen vacancies was 0.8 eV off."}, "notes": ["Charges from +1 to −1 were calculated, in a supercell of 64 atoms whose images lie 10.5 Å apart. There, at one mean-value k-point, away from Γ, VASP relaxed ten defect structures with PBEsol, and then, with r²SCAN, the best at each charge that the defect held. A relaxation stops, often at its first step in the second functional, once it is predicted to gain under 4 meV more in the first or 8 meV in the second, and that gain is counted. One that runs out of steps may have up to 50 meV left. The size correction (after Kumagai and Oba) uses a static permittivity of 8.1 to 10.6 by axis.", "Only the nearest neighbours are listed, so longer bonds may be left out.", "The remaining notes are on the crystal's structure and ground state.", "r²SCAN puts Cu's and Ag's filled d levels too high, so such a compound's gap is typically 0.8 to 1.5 eV too narrow, and can close."], "caution": "Some of these results are doubtful; see the notes after them.", "values": {"host_band_gap_eV": 1.85, "stable_charges": [1, 0], "transition_levels": [{"charges": "+1/0", "above_valence_band_eV": 1.77, "below_conduction_band_eV": 0.08, "kind": "shallow donor"}], "formation_energy_with_fermi_level_at_valence_band_top_eV": {"+1": 0.6, "0": 2.38}, "formation_energy_with_fermi_level_in_mid_gap_eV": 1.53, "growth_for_these_energies": {"chemical_potentials_from_elements_at_0_K_eV": {"Sr": -6.92, "Ag": 0.0}, "in_equilibrium_with": ["the phases into which the crystal would decompose, in its place", "elemental Ag", "solid Ag₂SeO₃ from the Materials Project", "solid Ag₂Se from the Materials Project", "solid SrSe₂O₅ from the Materials Project"]}}, "structure": {"cell": {"a": 8.462, "c": 11.555}, "sites": [["Ag", "18b", 0.0609, 0.2614, 0], ["N", "6a", 0, 0, 0.068], ["Se", "6a", 0, 0, 0.2174], ["O", "18b", 0.0733, 0.2086, 0.2726]], "relaxed_in": "r²SCAN", "starting_structure": "a measured one from the Crystallography Open Database"}, "ground_state": {"method": "r²SCAN", "program": "our DFT code", "energy_above_hull_meV_per_atom": 327, "magnetic_order": "none"}, "notes_on_the_results": {"notes": ["Aligned by the mean electrostatic potential, HSE06's valence-band top lies 0.63 eV below r²SCAN's, and its conduction-band bottom 0.30 eV above r²SCAN's, whose gap is 0.93 eV with the supercell's settings. Unless it is said below, a deep level stays put while those edges move, so its depth changes by that edge's shift.", "The level (+1/0) is shallow: no deeper state of its electron was found by a search that began in PBEsol, and a hydrogen-like model with a calculated band mass of 0.47 free-electron masses binds it by roughly 0.082 eV.", "At a charge of +1, it has 5 O at 2.52 to 2.81 Å and 1 N at 2.57 Å, where Ag had 1 N at 2.15 Å and 2 O at 2.18 to 2.78 Å.", "By these energies the crystal can't form from N₂ and O₂ at 1000 K and 1 bar (−1.03 eV for N and −1.10 eV for O), so, of the growths that its competing phases allow, the one that needs the least of those gases is taken, whether or not it is the best. These energies put the crystal 325 meV per atom above its competing phases of other formulas, so it is taken as level with them, which narrows the chemical potentials' range or fixes them.", "At a charge of −1 the extra electrons spread widely from each of the search's usual starting structures that settled in PBEsol, whose conduction band lies too low. So four distorted starting structures were relaxed again at a k-point where that band lies 0.95 eV higher. None gave a settled structure with those electrons localised in the gap. A DX centre isn't ruled out.", "No growth is in equilibrium with so unstable a crystal. Its own atoms' chemical potentials are on average 0.33 eV higher than those that are used, and one element's may be many times that, which would shift the formation energies, but not the levels."]}, "run_times": {"this_property": ["Our DFT code, r²SCAN single point (16 atoms, 50 k-points): 12 s on 4 vCPUs (AMD EPYC).", "Our DFT code, HSE06 single point (16 atoms, 80 k-points): 56 s on 16 vCPUs (AMD EPYC).", "Our DFT code, r²SCAN single point with band energies (16 atoms, 108 k-points, bands at 4 k-points): 10 s on 4 vCPUs (AMD EPYC).", "Our DFT code, r²SCAN DFPT Γ-point phonons, permittivity and Born charges with their ground state (16 atoms, 108 k-points, further k-points of its own for the field's response): 1.9 min on 16 vCPUs (AMD EPYC).", "pydefect, finite-size charge corrections, 9 runs: 2 to 3 s each on 4 vCPUs, summing to 26 s.", "Its runs, timed or not, include those on the perfect crystal, and any on an element, but not those behind its hull of competing phases."]}}